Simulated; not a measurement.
{"formula": "Ca3AuIn2", "space_group": "P4/mmm", "property": "electric field gradients and quadrupole couplings", "method": {"name": "r²SCAN", "program": "dft", "known_error": "These runs use's own PAW data, which differ from the ground state's."}, "notes": ["The gradients are for atoms at rest. Vzz is the tensor's principal value of largest size. A coupling is the size of eQVzz/h, for the isotope's tabulated quadrupole moment Q (Stone, IAEA, INDC(NDS)-0833, 2021). A site's number counts its element's sites in the structure's order.", "Spin–orbit coupling is left out, which can move the gradients at and beside Au and In. In our tests it moved some heavy elements' by next to nothing, and Bi's in Bi₂Se₃ by over half."], "caution": "Some of these results are doubtful; see the notes after them.", "values": {"sites": {"Ca1": {"Vzz_1e21_V_per_m2": 0.14, "asymmetry": 0.0, "isotope": "43Ca", "quadrupole_coupling_size_MHz": 0.136, "highest_NQR_line_MHz": 0.029}, "Ca2": {"Vzz_1e21_V_per_m2": 0.01}, "Au": {"Vzz_1e21_V_per_m2": -2.81, "asymmetry": 0.0, "Vzz_axis": "along c", "isotope": "197Au", "quadrupole_coupling_size_MHz": 37.2, "highest_NQR_line_MHz": 18.6}, "In": {"Vzz_1e21_V_per_m2": null}}}, "structure": {"cell": {"a": 3.7, "c": 11.658}, "sites": [["Ca", "1a", 0, 0, 0], ["Ca", "2g", 0, 0, 0.3499], ["Au", "1d", 0.5, 0.5, 0.5], ["In", "2h", 0.5, 0.5, 0.172]], "relaxed_in": "r²SCAN", "starting_structure": "a calculated one from the Alexandria database"}, "ground_state": {"method": "r²SCAN", "program": "dft", "energy_above_hull_meV_per_atom": 27, "magnetic_order": "none"}, "notes_on_the_results": {"notes": ["In 10²¹ V/m², Vzz comes out as −1.78 (asymmetry 0.00) at In. That isn't given as a value, since it changes much with the k-points.", "By Löwdin's projections in the DFT code, Au's d orbitals hold 9.69 electrons, and dxy + dx²−y² − (dxz + dyz)/2 − dz² is 0.00, with z along the axis of Vzz. These counts move charge from anions to cations, so they compare only between sites with like neighbours, and to about 0.03 electron. A positive imbalance makes Vzz more positive, but uneven p orbitals, which aren't counted, often outweigh it.", "The gradient at Au is less sure than the known error says. Those of linear gold(I) were 11 to 38% too small, and those of square-planar gold(III) up to 1.9 mm/s off, most of all where the measured one is near zero.", "At Ca1 and Ca2, a coarser mesh of k-points may change the gradient by up to a quarter, or by 0.04 × 10²¹ V/m² where it is small.", "At Ca2 the asymmetry comes out as 0.00, and 43Ca's coupling and highest NQR line as 0.0085 and 0.0018 MHz. Only Vzz is given as a value, and it shows only that the gradient is near zero, since in a metal so small a one may be mostly the k-mesh's noise."]}, "run_times": {"this_property": ["r²SCAN single point with electric field gradients (6 atoms, 2,420 k-points): 34 s on 4 vCPUs (Intel Xeon).", "r²SCAN single point with electric field gradients on a coarser k-mesh as a check (6 atoms, 1,152 k-points): 20 s on 4 vCPUs (Intel Xeon).", "r²SCAN single point (6 atoms, 588 k-points): 11 s on 4 vCPUs (AMD EPYC).", "Together these used 4.3 vCPU-minutes."]}}